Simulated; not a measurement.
{"formula": "Ca2Ag2Si", "space_group": "C2/c", "property": "electric field gradients and quadrupole couplings", "method": {"name": "r²SCAN", "program": "dft", "known_error": "In our tests on 74 crystals, 83 quadrupole couplings of various elements lay typically 10% from the measured ones, and within 25% four times in five, though small ones can be far off."}, "notes": ["The gradients are for atoms at rest. Vzz is the tensor's principal value of largest size. A coupling is the size of eQVzz/h, for the isotope's tabulated quadrupole moment Q (Stone, IAEA, INDC(NDS)-0833, 2021)."], "caution": "Some of these results are doubtful; see the notes after them.", "values": {"sites": {"Ca": {"Vzz_1e21_V_per_m2": -0.92, "asymmetry": 0.68, "Vzz_axis": "towards a neighbouring Ag", "isotope": "43Ca", "quadrupole_coupling_size_MHz": 0.909, "highest_NQR_line_MHz": 0.185}, "Ag": {"Vzz_1e21_V_per_m2": 18.7, "asymmetry": 0.15}, "Si": {"Vzz_1e21_V_per_m2": -0.81, "asymmetry": 0.09}}}, "structure": {"cell": {"a": 9.894, "b": 5.817, "c": 8.082, "beta": 105.85}, "sites": [["Ca", "8f", 0.1542, 0.1264, 0.151], ["Ag", "8f", 0.1258, 0.3759, 0.4913], ["Si", "4e", 0, 0.6836, 0.25]], "relaxed_in": "r²SCAN", "starting_structure": "a guess, made by putting other elements into a known structure and scaling its cell"}, "ground_state": {"method": "r²SCAN", "program": "dft", "energy_above_hull_meV_per_atom": 63, "magnetic_order": "none"}, "notes_on_the_results": {"notes": ["At Ag and Si, a coarser mesh of k-points may change the gradient by up to a quarter, or by 0.04 × 10²¹ V/m² where it is small."]}, "run_times": {"this_property": ["r²SCAN single point with electric field gradients, 2 runs (10 atoms): 16 s (810 k-points) and 31 s (1,764 k-points) on 16 vCPUs (AMD EPYC)."]}}